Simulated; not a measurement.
{"formula": "TeSe2", "space_group": "C2", "property": "dielectric response", "method": {"name": "r²SCAN perturbation theory for the field, and r²SCAN+rVV10 finite displacements for the vibrations, at 0 K", "program": "dft", "known_error": "In our tests against measurements, in r²SCAN, electronic permittivities of main-group and closed-shell compounds were typically 4% too high (65 crystals), and static ones under 20 were 4% off (85, mostly measured at room temperature)."}, "notes": ["In our tests on crystals that have gaps under 1.5 eV and no Pb or Bi, the electronic permittivity was up to 40% off.", "The indices and the reflectance, at normal incidence, hold well below the gap and above the vibrations, and the polarisability is by Clausius and Mossotti's relation. A single permittivity is a mean over directions, and the single index and the reflectance follow from the mean electronic permittivity. The principal indices are listed lowest first, and the birefringence is their spread.", "Tensors have x along a and y in the plane of a and b, and a Born tensor is that of the atom at its site's listed position, with a row for each direction of the field.", "The listed frequencies are harmonic, at Γ and transverse, with each degenerate set given once. Stability away from Γ wasn't calculated.", "The static permittivity is for a cell that keeps its shape, so it leaves out any part from a piezoelectric strain.", "The values leave out spin–orbit coupling.", "The remaining notes are on the crystal's structure and ground state.", "Without spin–orbit coupling, a narrow gap in r²SCAN+rVV10 of a compound of Sb, Te, Hg or Tl can be too wide as well as too narrow."], "caution": "Some of these results are doubtful; see the notes after them.", "values": {"static_permittivity": 19.8, "electronic_permittivity": 15.9, "ionic_permittivity": 3.97, "refractive_index": 3.98, "principal_refractive_indices": [3.625, 3.628, 4.615], "birefringence": 0.99, "reflectance_below_the_gap": 0.358, "electronic_polarisability_Å3_per_formula_unit": 17.2, "static_permittivity_tensor": [[15.8, 0, 3.2], [0, 19.5, 0], [3.2, 0, 24.2]], "electronic_permittivity_tensor": [[14.2, 0, 2.8], [0, 13.2, 0], [2.8, 0, 20.2]], "born_charges_e": [{"site": "Te", "mean": 1.1, "tensor": [[-1.08, 0, -0.99], [0, 3.01, 0], [-2.05, 0, 1.35]]}, {"site": "Se", "mean": -0.55, "tensor": [[0.54, -0.77, 0.5], [-0.66, -1.51, 0.44], [1.02, 0.59, -0.68]]}], "infrared_active_frequencies_cm-1": [104, 112, 131, 184, 186, 195], "permittivity_that_each_adds": [1.21, 2.1, 0.49, 0.03, 0.14, 0.0], "other_optical_frequencies_cm-1": [], "highest_polar_longitudinal_frequency_cm-1": 195}, "structure": {"cell": {"a": 7.601, "b": 4.257, "c": 5.345, "beta": 91.11}, "sites": [["Te", "2a", 0, 0, 0], ["Se", "4c", 0.1157, 0.6172, 0.6599]], "relaxed_in": "r²SCAN+rVV10", "starting_structure": "a calculated one from the Alexandria database"}, "ground_state": {"method": "r²SCAN+rVV10", "program": "dft", "energy_above_hull_meV_per_atom": 0, "magnetic_order": "none"}, "notes_on_the_results": {"notes": ["The least direct gap is only 0.84 eV in r²SCAN+rVV10, whose gaps are usually too narrow, so the electronic permittivity and the figures that grow with it may be too large. In our tests r²SCAN's ε∞ was 7% above measurement in GaAs, but 29% in Cu₂O, whose band edge has d states.", "Of the 3.97 that the ions add to the mean permittivity, 2.10 comes from the vibration at 112 cm⁻¹ (kinetic energy 58% Se and 42% Te), 1.21 from that at 104 cm⁻¹ (55% Se and 45% Te) and 0.49 from that at 131 cm⁻¹ (80% Se and 20% Te). The polar vibrations' mean frequency, weighted by what each adds and taken over inverse squares, is 113 cm⁻¹.", "The lowest optical vibration's kinetic energy is 55% Se and 45% Te, and the highest one's 100% Se.", "The remaining notes are on the crystal's structure and ground state.", "The crystal's relaxation began in space group P1 with 6 atoms in the primitive cell, and ended within 0.03 Å of the higher symmetry of space group C2."]}, "run_times": {"this_property": ["r²SCAN+rVV10 finite-difference Γ-point phonons with their ground state (3 atoms, 240 k-points): 11 s on 16 vCPUs (AMD EPYC).", "r²SCAN DFPT permittivity and Born charges with their ground state (3 atoms, 240 k-points, further k-points of its own for the field's response): 25 s on 16 vCPUs (AMD EPYC).", "Together these used 9.6 vCPU-minutes."]}}